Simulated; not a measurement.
{"formula": "Ba5Zn2(BO3)4F2", "space_group": "C2/c", "property": "Seebeck coefficient against doping and temperature", "of": {"carriers": "electrons"}, "method": {"name": "Boltzmann equation at a constant relaxation time, on r²SCAN's bands with spin–orbit coupling", "program": "The DFT code and BoltzTraP2 26.3.1", "known_error": "In our only tests with gaps over 1 eV in r²SCAN, on three oxides and TiCoSb, whose gaps reach 2.2 eV, it fell short of all 14 measured coefficients, typically by a third. Our checks add no k-points between the lines that a note describes, so a value can occasionally be off by several times what they show, above all where many bands cross near an edge, as in a supercell."}, "notes": ["Each mass is that of one parabolic band with as many electrons and the same conductivity or Seebeck coefficient.", "The values without an axis are for grains of all orientations side by side. In so low a symmetry the axes are the conductivity's principal ones, which are found anew at each doping and temperature.", "While one sign of carrier conducts, the coefficient depends on how the relaxation time changes with energy, and not on its length. The second set of values has scattering in proportion to the density of states, which in doped crystals missed measurements by more, nearly always falling short, and sometimes had the wrong sign.", "The highest power factor is sought among the dopings of 10¹⁷ to 10²¹ per cm³ that give the coefficient the carriers' own sign, and leave the Fermi level within 0.5 eV of the gap.", "Doping only moves the Fermi level in the static crystal's bands, which is crude at 10²¹ per cm³. Phonon drag and polarons are left out, and whether the crystal can be so doped or so heated isn't calculated.", "The remaining notes are on the crystal's structure and ground state.", "The gap in r²SCAN is typically 20 to 30% too narrow, by our tests."], "caution": "Some of these results are doubtful; see the notes after them.", "structure": {"cell": {"a": 25.793, "b": 7.285, "c": 8.008, "beta": 105.55}, "sites": [["Ba", "4e", 0, 0.0692, 0.25], ["Ba", "8f", 0.0747, 0.3893, 0.6651], ["Ba", "8f", 0.1675, 0.0935, 0.4035], ["Zn", "8f", 0.1911, 0.3456, 0.0167], ["B", "8f", 0.0767, 0.1929, 0.03], ["B", "8f", 0.225, 0.3477, 0.7239], ["O", "8f", 0.0244, 0.2525, 0.9605], ["O", "8f", 0.0874, 0.0168, 0.0912], ["O", "8f", 0.1171, 0.3184, 0.0282], ["O", "8f", 0.182, 0.2739, 0.7721], ["O", "8f", 0.2179, 0.4093, 0.556], ["O", "8f", 0.2242, 0.1438, 0.1644], ["F", "8f", 0.0776, 0.3123, 0.3512]], "relaxed_in": "r²SCAN", "starting_structure": "a calculated one from the Materials Project"}, "values": {"net_doping_per_cm3": [1e+18, 1e+19, 1e+20, 1e+21], "seebeck_coefficient_microvolt_per_K": {"300 K": [-427, -235, -83, null], "600 K": [-518, -322, -142, null], "900 K": [-568, -370, -180, null]}, "seebeck_coefficient_with_scattering_by_density_of_states_microvolt_per_K": {"300 K": [-377, -187, -46, null], "600 K": [-466, -271, -102, null], "900 K": [-520, -324, -143, null]}, "seebeck_coefficient_by_axis_microvolt_per_K": {"best conducting": {"300 K": [-432, -240, -91, null], "600 K": [-528, -332, -152, null], "900 K": [-577, -380, -189, null]}, "second": {"300 K": [-430, -238, -88, null], "600 K": [-526, -330, -150, null], "900 K": [-577, -380, -190, null]}, "third": {"300 K": [-415, -222, -53, null], "600 K": [-482, -285, -92, null], "900 K": [-516, -318, -120, null]}}, "conductivity_over_relaxation_time_1e18_per_ohm_m_s": {"300 K": [0.046, 0.46, 4.1, null], "600 K": [0.042, 0.42, 3.9, null], "900 K": [0.038, 0.38, 3.6, null]}, "conductivity_over_relaxation_time_by_axis_1e18_per_ohm_m_s": {"best conducting": {"300 K": [0.061, 0.6, 5.8, null], "600 K": [0.059, 0.58, 5.7, null], "900 K": [0.056, 0.56, 5.4, null]}, "second": {"300 K": [0.046, 0.45, 4.3, null], "600 K": [0.043, 0.43, 4.1, null], "900 K": [0.041, 0.41, 4.0, null]}, "third": {"300 K": [0.032, 0.32, 2.3, null], "600 K": [0.025, 0.24, 1.8, null], "900 K": [0.018, 0.18, 1.4, null]}}, "fermi_level_above_the_conduction_band_bottom_eV": {"300 K": [-0.06, 0.0, 0.12, null], "600 K": [-0.18, -0.06, 0.1, null], "900 K": [-0.33, -0.15, 0.06, null]}, "conductivity_mass_in_electron_masses": {"300 K": [0.61, 0.62, 0.68, null], "600 K": [0.67, 0.68, 0.73, null], "900 K": [0.73, 0.74, 0.78, null]}, "seebeck_mass_in_electron_masses": {"300 K": [0.6, 0.6, 0.62, null], "600 K": [0.61, 0.61, 0.61, null], "900 K": [0.59, 0.59, 0.58, null]}, "highest_power_factor_over_relaxation_time_1e10_W_per_m_K2_s": {"300 K": 3.2, "600 K": 7.8, "900 K": 12}, "doping_at_that_power_factor_per_cm3": {"300 K": 4e+19, "600 K": 9e+19, "900 K": 1e+20}, "seebeck_coefficient_at_that_power_factor_microvolt_per_K": {"300 K": -134, "600 K": -150, "900 K": -163}, "gap_of_these_bands_eV": 4.33}, "ground_state": {"method": "r²SCAN", "program": "dft", "energy_above_hull_meV_per_atom": 0, "magnetic_order": "none"}, "notes_on_the_results": {"notes": ["The bands have a gap of 4.33 eV, against a gap of 4.33 eV without spin–orbit coupling.", "The sums count the calculated bands' states within 1.2 eV of the band edges, with BoltzTraP2's limit on the Fermi function's argument (fd._FD_XMAX) set to 60. For the second set, our script finds the mean squared velocity at each energy in bins of 0.005 meV, on up to eight randomly shifted k-meshes.", "BoltzTraP2 interpolated the bands from 511 k-points that symmetry leaves distinct, and misses further points near the edges by about 1 meV. The crystal's lattice planes lie up to 12.4 Å apart, so each k-point near a band edge was put on a line of 16 across the zone, at right angles to those planes. As a check, the sums were repeated with lines of half as many, and with a Fourier series that is smoother from one line to the next, each time with other random shifts. That changes the given tables of Seebeck coefficients and conductivities by 1% or less, with a coefficient's size taken as at least 86 μV/K and at most 500.", "A null Seebeck coefficient at one doping is where the Fermi level would lie over 0.5 eV beyond the gap, which wasn't calculated."]}, "run_times": {"this_property": ["r²SCAN+SOC single point with band energies, 2 runs (50 atoms, 15 k-points): 90 s (bands at 21 k-points) and 3.3 min (bands at 68 k-points) on 16 vCPUs (Intel Xeon).", "r²SCAN+SOC single point with band energies, 4 runs (50 atoms, 15 k-points, bands at 117 k-points): 4.1 to 12 min each on 16 vCPUs (Intel Xeon), summing to 34 min.", "BoltzTraP2, band interpolation and Boltzmann transport, 3 runs (50 atoms, 24 bands): from 21 s (259 irreducible k-points) to 30 s (511 irreducible k-points) on 4 vCPUs (AMD EPYC), summing to 72 s.", "Together these used 10 vCPU-hours."]}}